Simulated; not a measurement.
{"title": "Ligand's decomposition on a metal, on bare Cu(111): first Et is adsorbed alone; and in this step it breaks at its C–H bond", "sort": "ligand's decomposition on a metal", "process": "Steps of this sort occur in chemical vapour and atomic layer deposition. These molecules and this surface are one of many combinations that were calculated for comparison, and need not be a working process.", "equation": "Et* → CH₂=CH₂* + H*", "notation": "A star marks what is bound to the surface.", "surface": "bare Cu(111), carrying the product of C₂H₆ → Et* + H", "molecules": ["C₂H₆, ethane"], "series": [{"series": "on several surfaces: first Et is adsorbed alone; and in this step it breaks at its C–H bond", "what_changes": "the surface", "here": "bare Cu(111)"}, {"series": "on bare Cu(111): first L is adsorbed alone; and in this step it breaks at its C–H bond", "what_changes": "the ligand L", "here": "Et"}], "method": {"slab": "The slab was cut from the bulk crystal, with 4 atomic layers. The lowest 2 are held at the bulk's places. The cell has r²SCAN+rVV10's own lattice constants. For this record DFT relaxed all but the 32 held atoms of the slab's 71 (Cu₆₄C₂H₅), in a periodic cell of 10.07 by 10.07 Å at 120° (0.88 nm²) that is 22.5 Å high.", "dft": "Plane-wave PAW DFT in our DFT code, with a cutoff of 510 eV (around which the plane waves fade out), a 4×4 mesh of k-points shifted from Γ by 0.5 and 0.5 of a step, Gaussian smearing of 0.2 eV and a dipole correction. Structures were converged on r²SCAN+rVV10's own forces, to 0.03 eV/Å unless a doubt says otherwise, by our optimiser, in which a learned potential only chooses the next point. Each energy is then a single point with a search for lower electronic states, magnetic ones included. The values in rev-vdW-DF2 and RPBE are such single points on r²SCAN+rVV10's structures, and not those methods' own minima or saddles. RPBE has no dispersion term, so can put a state that dispersion binds, as it does a large adsorbed molecule, far too high.", "search": "Paths were searched with the potential PET-MAD (PET-MAD-S 1.6, learned from r²SCAN without spin), with D3(BJ) added. From 9 choices of reacting atoms it relaxed 195 poses with the bonds half made, tried to climb from 7 of them to saddles, and drove the bonds from 20 other starts, and found 20 paths, repeats included. The choices were of these sorts: with the ligand's H brought to a Cu atom bonded to one C and nine Cu; with the ligand's H brought to a Cu atom bonded to nine Cu. A second learned potential made 128 further searches for saddles. 5 of the lowest paths were then tried in DFT. The record gives one that runs downhill from the gas if there is one, and otherwise the lowest, preferring those without side reactions. Each saddle has a negative curvature in DFT, and was followed down on both sides. A lower path, or another reaction altogether, may exist.", "zero_point_terms": "They are harmonic, from the vibrations of 11 atoms at and around the reacting bonds, with all the others held. Each is for r²SCAN+rVV10's own states, and needn't suit a method whose value is between others.", "warnings": "The optimiser's points go through the program's interface for dynamics, which can warn of a trajectory's energy whenever the search jumps to an unrelated structure. A real change of electronic state at a given structure shows against its single point, and is then listed as a doubt."}, "known_errors": ["This sort of step passed our check against measurements. Against 3 measured barriers to breaking a C–H bond of an alkyl or of formate, on Cu and Al, with zero-point terms added, r²SCAN+rVV10 was off by 0.17 eV on average (16% of their mean size), and too low in each. On the same structures the error was 0.20 eV (19%) in rev-vdW-DF2, 0.23 eV (22%) in RPBE. Of 2 differences over 0.3 eV between those cases, r²SCAN+rVV10 had the right sign in 2, and was off by 0.21 eV (30%) on average. One reference rests on a desorption peak with an assumed prefactor, and no other bond or metal was checked.", "In 97 random steps of this kind, searched with one potential, a second search with twice the tries found a path more than 0.1 eV lower, or one with no barrier, in 16, where barriers averaged 0.9 eV. Three slower ones hadn't ended, and neither search can find a mechanism that wasn't among its routes.", "On our structures, mostly of non-metals, VASP's single points repeated 133 of r²SCAN+rVV10's barriers to 0.008 eV on average (1% of their mean size), and 159 reaction energies to 0.012 eV (1%). A finer k-mesh moved such values by under 0.01 eV on average (under 1%), and by 0.17 eV at most.", "Energies are electronic ones, extrapolated to no smearing, with no zero-point, thermal or entropy terms and no spin–orbit coupling. They hold for this slab and coverage, and the slab's size wasn't varied for this case."], "reacting_bonds": {"site_and_mechanism": "with the ligand's H brought to a Cu atom bonded to nine Cu", "bonds_to_break": ["C66–H71"], "pairs_that_the_search_drew_together": ["H71–Cu57"], "bonds_free_to_break_or_stay": ["C65–Cu55", "C65–Cu59", "C65–Cu60"]}, "outcome": "One saddle was found on the path.", "values": [{"quantity": "barrier", "definition": "The energy of the saddle less that of the surface before the step.", "eV": {"r²SCAN+rVV10": 0.73, "rev-vdW-DF2": 0.75, "RPBE": 0.88}, "agreement": "The slab's 2 methods with dispersion span 0.02 eV, or 3% of r²SCAN+rVV10's value.", "zero_point_term_to_add_eV": {"r²SCAN+rVV10": -0.15}}, {"quantity": "reverse barrier", "definition": "The energy of the saddle less that of the path's end.", "eV": {"r²SCAN+rVV10": 0.39, "rev-vdW-DF2": 0.43, "RPBE": 0.51}, "agreement": "The slab's 2 methods with dispersion span 0.04 eV, or 10% of r²SCAN+rVV10's value.", "zero_point_term_to_add_eV": {"r²SCAN+rVV10": -0.05}}, {"quantity": "reaction energy", "definition": "The energy of the path's end less that of the surface before the step. It's negative where the step releases energy. The product is the minimum in which this path ends, and may not be the lowest.", "eV": {"r²SCAN+rVV10": 0.34, "rev-vdW-DF2": 0.33, "RPBE": 0.37}, "agreement": "The slab's 2 methods with dispersion agree on the sign, and span 0.01 eV, or 3% of r²SCAN+rVV10's value. RPBE, without dispersion, has the same sign as r²SCAN+rVV10.", "zero_point_term_to_add_eV": {"r²SCAN+rVV10": -0.1}}, {"quantity": "reaction energy to the lowest product found", "definition": "The same equation's energy, to the lowest product of a separate search over sites and conformers, which a learned potential proposed and DFT relaxed. No path to that product was calculated. This case's series take this value. Its route or site, before it relaxed: with the ligand's H brought to a Cu atom bonded to one C and nine Cu. In it C65 is bonded to H68, H67, C66 and Cu64; C66 is bonded to H69, H71, C65 and Cu64; H70 is bonded to Cu56, Cu55 and Cu60.", "eV": {"r²SCAN+rVV10": 0.06, "rev-vdW-DF2": 0.1, "RPBE": 0.19}, "agreement": "The slab's 2 methods with dispersion agree on the sign, and span 0.04 eV. RPBE, without dispersion, has the same sign as r²SCAN+rVV10."}], "rate_constants": {"about": "log₁₀ of rates in s⁻¹ over one saddle at one site, by harmonic transition-state theory. Each takes its method's energies, and r²SCAN+rVV10's quantum vibrations of the atoms that the zero-point terms cover, with those under 50 cm⁻¹ raised to that. The spread is that of the methods with dispersion. It isn't the whole error, since tunnelling, other paths, anharmonic motion and the other atoms' entropy are left out. None is given where a barrier is too low for the theory, or from a molecule that the method binds by under 3kT. They haven't been checked against measurements, and aren't rates of growth or etching.", "tables": [{"of": "From the surface before the step over the saddle.", "rates": [{"celsius": 100, "log10_per_second": {"r²SCAN+rVV10": 4.7, "rev-vdW-DF2": 4.4, "RPBE": 2.6}, "spread_in_decades": 0.3}, {"celsius": 200, "log10_per_second": {"r²SCAN+rVV10": 6.4, "rev-vdW-DF2": 6.1, "RPBE": 4.8}, "spread_in_decades": 0.3}, {"celsius": 300, "log10_per_second": {"r²SCAN+rVV10": 7.5, "rev-vdW-DF2": 7.3, "RPBE": 6.2}, "spread_in_decades": 0.2}, {"celsius": 400, "log10_per_second": {"r²SCAN+rVV10": 8.3, "rev-vdW-DF2": 8.2, "RPBE": 7.2}, "spread_in_decades": 0.1}]}, {"of": "Backwards from the path's end over the saddle.", "rates": [{"celsius": 100, "log10_per_second": {"r²SCAN+rVV10": 7.6, "rev-vdW-DF2": 7.1, "RPBE": 5.9}, "spread_in_decades": 0.5}, {"celsius": 200, "log10_per_second": {"r²SCAN+rVV10": 8.6, "rev-vdW-DF2": 8.2, "RPBE": 7.3}, "spread_in_decades": 0.4}, {"celsius": 300, "log10_per_second": {"r²SCAN+rVV10": 9.3, "rev-vdW-DF2": 8.9, "RPBE": 8.2}, "spread_in_decades": 0.4}, {"celsius": 400, "log10_per_second": {"r²SCAN+rVV10": 9.7, "rev-vdW-DF2": 9.4, "RPBE": 8.8}, "spread_in_decades": 0.3}]}]}, "states": {"about": "All of these are r²SCAN+rVV10's, unless a key names another method. An atom's number is its place in the cell, and a bonded neighbour is any atom within about 1.3 times the sum of the covalent radii, which at a saddle can be a mere contact. Energies count from the surface before the step, with any arriving gas far away. An imaginary wavenumber is from DFT's curvature along a direction that the optimiser's model gave, so its size is a lower limit. Stiff vibrations are the harmonic ones above 1300 cm⁻¹, of the atoms around the reacting bonds alone. A d band's centre is taken from 10 eV below the Fermi level to 5 eV above. The dipole is the whole cell's, and is positive where its positive end is on top.", "in_order": [{"state": "the surface before the step", "is": "a minimum", "energy_eV": 0.0, "lengths_Å": {"C66–H71": 1.09, "H71–Cu57": 3.19, "C65–Cu55": 2.28, "C65–Cu59": 2.27, "C65–Cu60": 2.21}, "bonded_neighbours_Å": {"Cu55": "C65 2.28, 9 Cu at 2.46 to 2.56", "Cu57": "9 Cu at 2.48 to 2.56", "Cu59": "C65 2.27, 9 Cu at 2.46 to 2.56", "Cu60": "C65 2.21, 9 Cu at 2.46 to 2.56", "C65": "H67 1.11, H68 1.11, C66 1.54, Cu60 2.21, Cu59 2.27, Cu55 2.28", "C66": "H69 1.09, H71 1.09, H70 1.10, C65 1.54", "H71": "C66 1.09"}, "bader_charges_e": {"Cu55": 0.12, "Cu57": -0.03, "Cu59": 0.12, "Cu60": 0.14, "C65": -0.34, "C66": 0.04, "H71": 0.0}, "work_function_eV": 4.39, "d_band_centres_from_the_fermi_level_eV": {"Cu55": -2.84, "Cu57": -2.66, "Cu59": -2.85, "Cu60": -2.83}, "dipole_e_Å": 0.27}, {"state": "the path's start", "is": "a minimum", "energy_eV": 0.0, "lengths_Å": {"C66–H71": 1.09, "H71–Cu57": 3.17, "C65–Cu55": 2.28, "C65–Cu59": 2.25, "C65–Cu60": 2.21}}, {"state": "the saddle", "is": "a saddle", "energy_eV": 0.73, "lengths_Å": {"C66–H71": 1.58, "H71–Cu57": 1.95, "C65–Cu55": 2.48, "C65–Cu59": 2.47, "C65–Cu60": 2.14}, "imaginary_wavenumber_per_cm": 1006, "stiff_vibrations_per_cm": [1397, 1415, 1461, 3013, 3086, 3100, 3189], "bonded_neighbours_Å": {"Cu55": "9 Cu at 2.51 to 2.55", "Cu57": "9 Cu at 2.50 to 2.56", "Cu59": "9 Cu at 2.51 to 2.55", "Cu60": "H71 1.66, C65 2.14, C66 2.16, 9 Cu at 2.51 to 2.62", "C65": "H67 1.09, H68 1.09, C66 1.44, Cu60 2.14", "C66": "H69 1.08, H70 1.08, C65 1.44, Cu60 2.16", "H71": "Cu60 1.66"}, "bader_charges_e": {"Cu55": 0.06, "Cu57": 0.03, "Cu59": 0.06, "Cu60": 0.2, "C65": -0.23, "C66": -0.1, "H71": -0.15}, "work_function_eV": 4.14, "dipole_e_Å": 0.39}, {"state": "the path's end", "is": "a minimum", "energy_eV": 0.34, "lengths_Å": {"C66–H71": 2.44, "H71–Cu57": 1.68, "C65–Cu55": 2.78, "C65–Cu59": 2.77, "C65–Cu60": 2.45}, "stiff_vibrations_per_cm": [1310, 1441, 1569, 3063, 3125, 3150, 3225], "bonded_neighbours_Å": {"Cu55": "9 Cu at 2.47 to 2.55", "Cu57": "H71 1.68, 9 Cu at 2.49 to 2.58", "Cu59": "9 Cu at 2.47 to 2.55", "Cu60": "H71 1.76, C66 2.31, 9 Cu at 2.54 to 2.75", "C65": "H67 1.09, H68 1.09, C66 1.36", "C66": "H70 1.08, H69 1.08, C65 1.36, Cu60 2.31", "H71": "Cu57 1.68, Cu61 1.68, Cu60 1.76"}, "bader_charges_e": {"Cu55": 0.0, "Cu57": 0.07, "Cu59": 0.0, "Cu60": 0.22, "C65": -0.12, "C66": -0.08, "H71": -0.29}, "work_function_eV": 4.2, "dipole_e_Å": 0.36, "other_bonds_since_the_reactants": "Cu60–H71 and Cu61–H71 formed"}]}, "structures": {"about": "Positions in Å of the reacting groups and the atoms that hold them, with the vacuum along +z. The slab is periodic in its plane, so two bonded atoms may be printed a cell apart. The minima and saddles are r²SCAN+rVV10's.", "the path's start": "Cu55 5.02 1.47 12.19; Cu57 5.03 5.82 12.12; Cu59 7.55 1.47 12.19; Cu60 6.28 3.59 12.22; Cu61 7.54 5.82 12.12; C65 6.30 2.20 13.93; C66 6.34 3.40 14.88; H67 5.42 1.58 14.19; H68 7.15 1.54 14.20; H69 7.25 3.99 14.76; H70 6.30 3.06 15.92; H71 5.49 4.08 14.73", "the saddle": "Cu55 5.02 1.45 12.16; Cu57 5.03 5.83 12.15; Cu59 7.55 1.45 12.16; Cu60 6.29 3.61 12.30; Cu61 7.54 5.83 12.14; C65 6.30 2.40 14.07; C66 6.29 3.79 14.45; H67 5.39 1.84 14.31; H68 7.21 1.84 14.31; H69 7.20 4.19 14.88; H70 5.38 4.18 14.88; H71 6.29 4.91 13.33", "the path's end": "Cu55 5.01 1.45 12.12; Cu57 5.01 5.84 12.15; Cu59 7.56 1.45 12.12; Cu60 6.28 3.62 12.47; Cu61 7.56 5.83 12.15; C65 6.29 2.19 14.47; C66 6.29 3.51 14.78; H67 5.37 1.62 14.45; H68 7.21 1.62 14.45; H69 7.22 4.04 14.98; H70 5.37 4.04 14.99; H71 6.28 5.26 13.08"}, "run_times": ["search for the lowest product with the learned potential PET-MAD and D3(BJ), 2 runs (71 to 72 atoms): 255 to 312 s each on 16 vCPUs (AMD EPYC).", "first guesses at the step's saddles with the learned potential PET-MAD and D3(BJ), 2 runs (71 to 72 atoms): 195 to 248 s each on 16 vCPUs (AMD EPYC).", "relaxations with a learned potential, and not DFT, 2 runs (71 atoms): 21 to 25 s each on one shared H100.", "checks of the proposed structures with the learned potential PET-MAD and D3(BJ), 3 runs (71 to 72 atoms): 16 to 43 s each on 8 vCPUs (AMD EPYC, Intel Xeon).", "r²SCAN+rVV10 relaxation in our DFT code, with the learned potential PET-MAD choosing the steps, 10 runs (64 to 71 atoms): 60 to 172 s each on 16 vCPUs (AMD EPYC).", "r²SCAN+rVV10 single point in our DFT code, with a search for lower electronic states, 13 runs (64 to 71 atoms): 388 to 823 s each on 16 vCPUs (AMD EPYC, Intel Xeon).", "r²SCAN+rVV10 relaxation of a molecule in our DFT code, with the learned potential PET-MAD choosing the steps (8 atoms): 16 s on 8 vCPUs (AMD EPYC).", "r²SCAN+rVV10 single point of a molecule in our DFT code, with a search for lower electronic states (8 atoms): 13 s on 8 vCPUs (AMD EPYC).", "search for the step's paths with the learned potential PET-MAD and D3(BJ) (71 atoms): 650 s on 16 vCPUs (AMD EPYC).", "searches for saddles and their ends with a learned potential, and not DFT, 3 runs (71 atoms): 10 to 84 s each on one shared H100.", "turning groups about their bonds, with no energies: 2 s on 4 vCPUs (AMD EPYC).", "r²SCAN+rVV10 search for saddles and their ends in our DFT code, with the learned potential PET-MAD choosing the steps (71 atoms): 1,611 s on 16 vCPUs (AMD EPYC).", "rev-vdW-DF2 single point in our DFT code, with a search for lower electronic states, 2 runs (71 atoms): 314 to 369 s each on 16 vCPUs (AMD EPYC).", "RPBE single point in our DFT code, with a search for lower electronic states, 2 runs (71 atoms): 286 to 415 s each on 16 vCPUs (AMD EPYC).", "rev-vdW-DF2 single points on 2 structures in our DFT code, with a search for lower electronic states (71 atoms): 597 s on 16 vCPUs (AMD EPYC).", "RPBE single points on 2 structures in our DFT code, with a search for lower electronic states (71 atoms): 555 s on 16 vCPUs (AMD EPYC).", "r²SCAN+rVV10 force constants by finite differences in our DFT code, 3 runs (71 atoms): 1,417 to 2,038 s each on 16 vCPUs (AMD EPYC)."]}